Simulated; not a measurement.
{"formula": "YNiSi2", "space_group": "R-3m", "property": "plasma frequency and Fermi velocity", "method": {"name": "r²SCAN", "program": "The DFT code and BoltzTraP2 26.3.1", "known_error": "In our tests on 28 metals, its plasma frequencies missed the measured ones by 13% in the median and were mostly too high, most of all in the magnets Fe and FeSn, at 1.7 and 2.6 times the measured."}, "notes": ["BoltzTraP2 interpolated the bands from 396 irreducible k-points. The sums over the Fermi surface are at 300 K, without spin–orbit coupling. The plasma frequency is Drude's, unscreened. All electrons are taken to have one mean free path λ, which isn't calculated. Correlations that make electrons heavier are left out."], "structure": {"cell": {"a": 3.858, "c": 15.299}, "sites": [["Y", "3a", 0, 0, 0], ["Ni", "3b", 0, 0, 0.5], ["Si", "6c", 0, 0, 0.2097]], "relaxed_in": "r²SCAN", "starting_structure": "a calculated one from the Alexandria database"}, "values": {"plasma_frequency_eV": 4.67, "rms_fermi_velocity_1e5_m_per_s": 6.71, "resistivity_times_mean_free_path_1e-16_ohm_m2": 15.6, "lowest_plasma_frequency_eV": 4.33, "highest_plasma_frequency_eV": 4.83, "resistivity_times_mean_free_path_along_best_axis_1e-16_ohm_m2": 14.9, "resistivity_times_mean_free_path_along_worst_axis_1e-16_ohm_m2": 17.1}, "ground_state": {"method": "r²SCAN", "program": "dft", "energy_above_hull_meV_per_atom": 69, "magnetic_order": "none"}, "notes_on_the_results": {"notes": ["The plasma frequency is 4.83 eV in the ab plane and 4.33 along c, with a root mean square of 4.67. On their own k-mesh, these sums have 0.30 states per eV and atom at the Fermi level.", "The resistivity times λ is 14.9 × 10⁻¹⁶ Ω m² in the ab plane and 17.1 along c, with a harmonic mean of 15.6.", "The remaining notes are on the crystal's structure and ground state.", "The crystal lies 69 meV per atom above another structure of this formula, one from the Materials Project in space group Cmcm."]}, "run_times": {"this_property": ["r²SCAN single point with band energies, 3 runs (4 atoms, 700 k-points): from 14 s (bands at 396 k-points) to 18 s (bands at 320 k-points) on 4 vCPUs (Intel Xeon), summing to 48 s.", "BoltzTraP2, band interpolation and Boltzmann transport, 2 runs (4 atoms): 8 s (3 bands, 132 irreducible k-points) and 9 s (4 bands, 396 irreducible k-points) on 4 vCPUs (AMD EPYC).", "Together these used 4.3 vCPU-minutes."]}}